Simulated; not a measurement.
{"property": "binding energies and charge levels of a defect pair", "host": "rutile GeO₂", "formula": "GeO2", "space_group": "P4_2/mnm", "defect": "N on a site of O next to Si on a site of Ge", "symbol": "N_O–Si_Ge", "method": "The defects' values and the gaps are calculated by DFT, and not measured. The main ones are the hybrid HSE06's, with PBE0's and r²SCAN's beside them where those were obtained. The program is the DFT code, a plane-wave PAW code, at 420 eV, with one mean-value k-point in each supercell. In every functional the cell is held at r²SCAN's lattice, and the host's sites and the distances between them are r²SCAN's. At each charge r²SCAN relaxed many starts in the small cell (sites, bonds made or broken, spins and random moves), and the best of those in the main cell. HSE06 then relaxed the best few at the charges that might be stable, with further starts where a carrier might settle on one atom. PBE0, whose gap is wider, relaxed HSE06's lowest states again. Charged cells have Kumagai and Oba's correction (Phys. Rev. B 89, 195205), by our own code, with the static permittivity. Band edges are the perfect crystal's in the same functional, a hybrid's from a coarse mesh plus r²SCAN's change to a fine one, and they aren't shifted to the measured gap. As a check of the size, r²SCAN's lowest structures were relaxed again in the large cell. There is no spin–orbit coupling, dispersion term or vibrational energy. Each run's spin is collinear and fixed. Open shells with no net spin were tried only on dangling bonds in a covalent crystal, or where some moments had turned over by themselves. Holes on separate anions were mostly tried only with parallel spins, so their net spin is undecided.", "known_error": "Against 60 measured levels of pairs, most of them in Si and none a deep one in an oxide, this method's HSE06 missed by 0.09 eV on average and by at most 0.42, so close levels or spins may be in the wrong order, and 14 of the 60 came out metastable or at or beyond a band's edge. Against 18 measured binding energies HSE06 missed by 0.21 eV on average and by at most 0.74, nearly always binding too strongly. Other functionals' values weren't checked against measurements. Levels in wide-gap oxides and nitrides are probably less sure, since they move with the share of exact exchange. The large cell moved about 95% of r²SCAN's levels and bindings by 0.09 eV or less, though it tends to move a layered host's further. Searching 61 defects again, with three times the random moves, found a lower state in HSE06 for 5 of them, by 0.2 to 0.5 eV, and at 7 of 183 stable charges.", "definitions": "The two parts are nearest neighbours of their kinds of site, except where an atom has left its site and joins them, and an interstitial lies beside its partner or on an atom beside it. A binding energy is the separate parts' energy less the pair's, so it's positive where they attract. At a fixed charge the parts share it in the cheapest way that their counted states allow, which may leave a hole (h⁺) or an electron (e⁻) to the crystal. At a given Fermi level each has its own stable charge, and electrons come and go at that level. A neutral defect is the lowest of its neutral state and its charged ones with their carriers given to the crystal, at the band's edge or self-trapped. Each charge has the lowest sites, shape and spin that were found for it, so a level may join states on unlike sites. Levels are thermodynamic. Stable charges, structures and unlabelled values are HSE06's. A level at or just beyond an edge is of a localised state, and may lie inside the real gap, above all where HSE06's is too narrow. Another functional's values are for the same charges, from its own valence band, and may lie outside its own gap. They're left out where no such state was obtained in it, or its lowest isn't counted. A state isn't counted if a carrier has over 30% of its weight spread on the far half of the atoms, so shallow, hydrogen-like levels are missing, and such a donor or acceptor shows as charged across the gap. Nor is one in which the host breaks down at an extreme charge, by joining its anions with more holes than the parts bring or by further atoms leaving their sites, though most that have a milder charge's shape do count, as do most pairs with v_O at +2. Such states weren't searched in full. A state's energy is its cell's less the perfect cell's, with its electrons exchanged at the valence band's top and no reservoir for its atoms. Its nearest atoms are in Å from its middle. An atom's moment is the spin in its share of the cell, which can be a neighbour's dangling bond's. A small v is a vacancy.", "notes_with_values_in_HSE06_unless_they_name_another_method": ["Some of these results are doubtful; see the notes after them."], "band_gap_eV": {"HSE06": 3.74, "PBE0": 4.47, "r2SCAN": 2.52}, "binding_energies": {"at_fixed_charge": [{"reaction": "N_O(+5) + Si_Ge(0) → N_O–Si_Ge(+5)", "doubt": "Undecided, since in HSE06 it would move by -1.1 eV with the rearranged states that aren't counted.", "binding_eV": {"HSE06": 1.84, "PBE0": 1.84, "r2SCAN": 1.95, "r2SCAN_in_the_large_cell": 2.01}}, {"reaction": "N_O(+4) + Si_Ge(0) → N_O–Si_Ge(+4)", "doubt": "Undecided, since in HSE06 it would move by -1.0 eV with the rearranged states that aren't counted.", "binding_eV": {"HSE06": 1.71, "PBE0": 1.7, "r2SCAN": 1.61, "r2SCAN_in_the_large_cell": 1.67}}, {"reaction": "N_O(0) + Si_Ge(0) → N_O–Si_Ge(0)", "binding_eV": {"HSE06": 0.07, "PBE0": 0.07, "r2SCAN": 0.06, "r2SCAN_in_the_large_cell": 0.05}}, {"reaction": "N_O(-1) + Si_Ge(0) → N_O–Si_Ge(-1)", "binding_eV": {"HSE06": -0.13, "PBE0": -0.13, "r2SCAN": -0.13, "r2SCAN_in_the_large_cell": -0.13}}], "by_fermi_level_in_HSE06": [{"fermi_level": "the valence band's top", "reaction": "N_O(+5) + Si_Ge(0) → N_O–Si_Ge(+5)", "doubt": "Undecided, since in HSE06 it would move by -1.1 eV with the rearranged states that aren't counted.", "binding_eV": {"HSE06": 1.84}}, {"fermi_level": "mid-gap", "reaction": "N_O(0) + Si_Ge(0) → N_O–Si_Ge(0)", "binding_eV": {"HSE06": 0.07}}, {"fermi_level": "the conduction band's bottom", "reaction": "N_O(-1) + Si_Ge(0) → N_O–Si_Ge(-1)", "binding_eV": {"HSE06": -0.13}}], "between_neutral_defects_in_HSE06": {"binding_eV": {"HSE06": 0.07}, "with_their_carriers_in_the_crystal": []}, "further_apart_in_r2SCAN": {"charge": -1, "about": "Some pairings beyond nearest neighbours, on the nearest pair's kinds of site, each relaxed once at its spin, with no search. A negative energy means that it's bound more strongly.", "pairings": [{"sites_apart_Å": 3.35, "energy_above_the_nearest_pair_eV": {"r2SCAN": -0.1}}, {"sites_apart_Å": 3.45, "energy_above_the_nearest_pair_eV": {"r2SCAN": -0.18}}, {"sites_apart_Å": 3.93, "energy_above_the_nearest_pair_eV": {"r2SCAN": -0.14}}, {"sites_apart_Å": 4.33, "energy_above_the_nearest_pair_eV": {"r2SCAN": -0.17}}, {"sites_apart_Å": 4.41, "energy_above_the_nearest_pair_eV": {"r2SCAN": -0.17}}]}}, "stable_charges_in_HSE06": [5, 4, 0, -1], "charge_transition_levels": [{"transition": "(+5/+4)", "above_valence_band_eV": {"HSE06": 0.35, "PBE0": 0.75, "r2SCAN": -0.52, "r2SCAN_in_the_large_cell": -0.36}, "below_conduction_band_in_HSE06_eV": 3.39}, {"transition": "(+4/0)", "above_valence_band_eV": {"HSE06": 0.8, "PBE0": 1.19, "r2SCAN": -0.23, "r2SCAN_in_the_large_cell": -0.19}, "below_conduction_band_in_HSE06_eV": 2.94}, {"transition": "(0/-1)", "above_valence_band_eV": {"HSE06": 2.43, "PBE0": 2.82, "r2SCAN": 1.6, "r2SCAN_in_the_large_cell": 1.58}, "below_conduction_band_in_HSE06_eV": 1.31}], "levels_of_metastable_charges_between": [{"transition": "(+4/+3)", "above_valence_band_eV": {"HSE06": 0.8, "PBE0": 1.19, "r2SCAN": -0.17, "r2SCAN_in_the_large_cell": -0.1}, "below_conduction_band_in_HSE06_eV": 2.94}, {"transition": "(+3/+2)", "above_valence_band_eV": {"HSE06": 1.41, "r2SCAN": 0.25}, "below_conduction_band_in_HSE06_eV": 2.33}, {"transition": "(+2/+1)", "above_valence_band_eV": {"HSE06": 0.87, "r2SCAN": -0.35}, "below_conduction_band_in_HSE06_eV": 2.87}, {"transition": "(+1/0)", "above_valence_band_eV": {"HSE06": 0.12, "r2SCAN": -0.66}, "below_conduction_band_in_HSE06_eV": 3.62}], "parts_alone": {"N_O": {"stable_charges_in_HSE06": [5, 4, 0, -1], "charge_transition_levels": [{"transition": "(+5/+4)", "above_valence_band_eV": {"HSE06": 0.22, "PBE0": 0.61, "r2SCAN": -0.86, "r2SCAN_in_the_large_cell": -0.71}, "below_conduction_band_in_HSE06_eV": 3.52}, {"transition": "(+4/0)", "above_valence_band_eV": {"HSE06": 0.39, "PBE0": 0.78, "r2SCAN": -0.62, "r2SCAN_in_the_large_cell": -0.59}, "below_conduction_band_in_HSE06_eV": 3.35}, {"transition": "(0/-1)", "above_valence_band_eV": {"HSE06": 2.24, "PBE0": 2.63, "r2SCAN": 1.41, "r2SCAN_in_the_large_cell": 1.4}, "below_conduction_band_in_HSE06_eV": 1.5}], "levels_of_metastable_charges_between": [{"transition": "(+4/+3)", "above_valence_band_eV": {"HSE06": 0.45, "PBE0": 0.85}, "below_conduction_band_in_HSE06_eV": 3.29}, {"transition": "(+3/+2)", "above_valence_band_eV": {"HSE06": 0.54, "PBE0": 0.93}, "below_conduction_band_in_HSE06_eV": 3.2}, {"transition": "(+2/+1)", "above_valence_band_eV": {"HSE06": 0.6, "PBE0": 1.0}, "below_conduction_band_in_HSE06_eV": 3.14}]}, "Si_Ge": {"stable_charges_in_HSE06": [0], "charge_transition_levels": []}}, "states": [{"method": "HSE06", "charge": 5, "stable_for_fermi_levels_eV": [0.0, 0.35], "net_spin_μB": 0, "structure": "One N lies between the sites, with 2 O at 1.24 to 1.26 Å. One Si lies between the sites, with 4 O at 1.60 to 1.68 Å. A 6-fold site of Ge is empty, 1.19 Å from the N and 1.52 Å from the Si. A 3-fold site of O is empty, 1.75 Å from the N and 2.97 Å from the Si. The two empty sites are 1.88 Å apart. Those two atoms are 2.71 Å apart.", "energy_eV": {"HSE06": 3838.339}, "of_which_Kumagai_Oba_correction_eV": 2.961, "nearest_atoms": ["N -0.04 -1.04 -0.46", "Si -0.44 1.63 -0.32", "O -1.27 -1.19 -0.46", "O 0.48 -0.89 -1.61", "O 1.16 1.51 -0.32", "O -0.99 0.99 1.08", "O -1.04 1.08 -1.74", "O -1.39 3.01 -0.30", "Ge -0.29 0.27 2.68", "Ge 2.19 -2.25 1.10", "O 1.21 -2.98 -0.31", "O 2.79 -1.19 2.48", "O -1.46 -1.18 2.49", "O 1.13 -2.87 2.48", "O 1.15 1.43 2.50", "O 2.80 -1.22 -0.30"]}, {"method": "HSE06", "charge": 4, "stable_for_fermi_levels_eV": [0.35, 0.8], "net_spin_μB": 1, "structure": "One N lies 0.80 Å from a 6-fold site of Ge, with 2 O at 1.31 to 1.34 Å and 1 Si at 1.95 Å. One Si lies between the sites, with 4 O at 1.62 to 1.81 Å and 1 N at 1.95 Å. A 3-fold site of O is empty, 1.88 Å from the N and 2.71 Å from the Si. Those two atoms are 1.95 Å apart. Its largest moments, in μB, are 0.56 on N and 0.23 on O.", "energy_eV": {"HSE06": 3838.69}, "of_which_Kumagai_Oba_correction_eV": 1.839, "nearest_atoms": ["N -0.19 -0.61 -0.64", "Si -0.46 1.31 -0.40", "O -1.34 -1.23 -0.53", "O 0.46 -0.83 -1.79", "O 1.13 1.58 -0.40", "O -1.06 0.99 1.10", "O -1.09 1.11 -1.92", "O -1.34 2.89 -0.37", "Ge -0.31 0.28 2.64", "Ge 2.17 -2.22 1.03", "O 2.77 -1.16 2.41", "O 1.10 -2.84 2.42", "O 2.77 -1.18 -0.37", "O -1.47 -1.17 2.44", "O 1.12 1.45 2.43"], "next_state_found": {"method": "HSE06", "higher_by_eV": {"HSE06": 0.32}, "net_spin_μB": 1, "structure": "One N lies 0.73 Å from a 6-fold site of Ge, with 2 O at 1.33 Å and 1 Si at 1.90 Å. One Si lies between the sites, with 4 O at 1.63 to 1.81 Å and 1 N at 1.90 Å. A 3-fold site of O is empty, 1.70 Å from the N and 2.70 Å from the Si. Those two atoms are 1.90 Å apart. Its largest moments, in μB, are 0.52 on N, 0.21 on O and 0.21 on O."}}, {"method": "HSE06", "charge": 3, "stable_for_fermi_levels_eV": null, "net_spin_μB": 0, "structure": "One N lies 0.81 Å from a 6-fold site of Ge, with 2 O at 1.39 to 1.46 Å and 1 Si at 1.81 Å. One Si lies between the sites, with 4 O at 1.63 to 1.99 Å and 1 N at 1.81 Å. A 3-fold site of O is empty, 1.71 Å from the N and 2.58 Å from the Si. Those two atoms are 1.81 Å apart.", "energy_eV": {"HSE06": 3839.49}, "of_which_Kumagai_Oba_correction_eV": 0.987}, {"method": "HSE06", "charge": 2, "stable_for_fermi_levels_eV": null, "net_spin_μB": 1, "structure": "One Si lies 0.30 Å from a 6-fold site of Ge, with 5 O at 1.68 to 1.91 Å and 1 N at 1.80 Å. One N lies 0.84 Å from a 3-fold site of O, with 1 O at 1.42 Å, 1 Si at 1.80 Å and 1 Ge at 2.02 Å. Those two atoms are 1.80 Å apart. Its largest moments, in μB, are 0.77 on N.", "energy_eV": {"HSE06": 3840.902}, "of_which_Kumagai_Oba_correction_eV": 0.417}, {"method": "HSE06", "charge": 1, "stable_for_fermi_levels_eV": null, "net_spin_μB": 2, "structure": "One Si lies on a 6-fold site of Ge, with 5 O at 1.73 to 1.81 Å and 1 N at 1.86 Å. One N lies on a 3-fold site of O, with 1 Si at 1.86 Å, 2 Ge at 1.98 to 2.31 Å and 2 O at 2.40 Å. Those two atoms are 1.86 Å apart. Its largest moments, in μB, are 1.56 on N, 0.10 on O and 0.10 on O.", "energy_eV": {"HSE06": 3841.769}, "of_which_Kumagai_Oba_correction_eV": 0.085}, {"method": "HSE06", "charge": 0, "stable_for_fermi_levels_eV": [0.8, 2.43], "net_spin_μB": 1, "structure": "One N lies on a 3-fold site of O, with 1 Si at 1.88 Å and 2 Ge at 1.93 Å. One Si lies on a 6-fold site of Ge, with 5 O at 1.80 to 1.81 Å and 1 N at 1.88 Å. Those two atoms are 1.88 Å apart. Its largest moments, in μB, are 0.89 on N.", "energy_eV": {"HSE06": 3841.89}, "of_which_Kumagai_Oba_correction_eV": 0, "nearest_atoms": ["N -0.67 0.67 0.00", "Si 0.67 -0.67 0.00", "O -0.19 -1.47 -1.36", "O 1.47 0.19 -1.36", "O -0.19 -1.47 1.36", "O 1.47 0.19 1.36", "O 1.94 -1.94 0.00", "Ge -1.57 1.57 -1.44", "Ge -1.57 1.57 1.44", "O -2.44 2.44 0.00"], "next_state_found": {"method": "HSE06", "higher_by_eV": {"HSE06": 0.08}, "net_spin_μB": 1, "structure": "One Si lies on a 6-fold site of Ge, with 5 O at 1.77 to 1.85 Å and 1 N at 1.85 Å. One N lies on a 3-fold site of O, with 1 Si at 1.85 Å, 2 Ge at 1.91 to 1.94 Å and 1 O at 2.40 Å. Those two atoms are 1.85 Å apart. Its largest moments, in μB, are 0.88 on N."}}, {"method": "HSE06", "charge": -1, "stable_for_fermi_levels_eV": [2.43, 3.74], "net_spin_μB": 0, "structure": "One N lies on a 3-fold site of O, with 1 Si at 1.75 Å and 2 Ge at 1.82 Å. One Si lies on a 6-fold site of Ge, with 1 N at 1.75 Å and 5 O at 1.81 to 1.89 Å. Those two atoms are 1.75 Å apart.", "energy_eV": {"HSE06": 3844.32}, "of_which_Kumagai_Oba_correction_eV": 0.198, "nearest_atoms": ["N 0.40 -0.40 -0.67", "Si -0.40 0.40 0.67", "O -1.28 1.28 -0.65", "O 0.41 -0.41 2.07", "Ge -0.38 0.38 -2.10", "Ge 1.69 -1.69 -0.73", "O -1.25 1.25 2.05", "O 0.89 1.77 0.71", "O -1.77 -0.89 0.71"]}], "search": {"charges_tried": [-3, -2, -1, 0, 1, 2, 3, 4, 5, 6, 7], "r2SCAN_relaxations_in_the_small_cell": 551, "r2SCAN_relaxations_in_the_main_cell": 54, "HSE06_relaxations": 18}, "host_crystal": {"lattice": "relaxed in r²SCAN", "primitive_cell_Å": ["0.0000 0.0000 2.8698", "4.4105 0.0000 0.0000", "0.0000 4.4105 0.0000"], "atoms_Å": ["Ge 0.0000 0.0000 0.0000", "Ge 2.2052 2.2052 1.4349", "O 1.3496 1.3496 0.0000", "O 3.0609 3.0609 0.0000", "O 0.8556 3.5549 1.4349", "O 3.5549 0.8556 1.4349"], "static_permittivity_in_r2SCAN_xx_yy_zz": [14.1, 14.1, 10.4], "supercells": {"small": {"atoms": 84, "nearest_image_Å": 9.7}, "main": {"atoms": 144, "nearest_image_Å": 12.3, "matrix": [[3, 0, 2], [-3, 2, 0], [-3, 0, 2]], "k_point": [0.23, -0.23, 0.25]}, "large": {"atoms": 360, "nearest_image_Å": 16.4}}}, "notes_on_the_results": {"notes_with_values_in_HSE06_unless_they_name_another_method": ["N_O–Si_Ge(+5) moves, in r²SCAN, by -0.34 eV in the large cell, so its energy isn't converged with the size.", "N_O–Si_Ge(+5) has a charge correction of 3.0 eV, so its energy is less sure.", "N_O–Si_Ge(+5) fits a point charge poorly, so its correction may be off by 0.2 eV, by a rough estimate.", "N_O–Si_Ge(+4) has rearranged so that the N lies 0.80 Å from a site of Ge, so its binding and levels aren't those of a plain pair on nearest sites.", "N_O(+5) is metastable: in r²SCAN the same atoms are 0.96 eV lower as another defect, which isn't counted and wasn't itself searched. There: One Ge lies between the sites, with 4 O at 1.73 to 1.83 Å and 1 N at 2.06 Å. One N lies 0.75 Å from a 6-fold site of Ge, with 2 O at 1.24 Å and 1 Ge at 2.06 Å. A 3-fold site of O is empty, 2.85 Å from the Ge and 1.83 Å from the N. Those two atoms are 2.06 Å apart.", "N_O(+5) moves, in r²SCAN, by -0.27 eV in the large cell, so its energy isn't converged with the size.", "N_O(+5) has a charge correction of 3.3 eV, so its energy is less sure.", "N_O(+5) fits a point charge poorly, so its correction may be off by 0.2 eV, by a rough estimate.", "N_O(+3) has a state in which atoms of the host have joined or left their sites, which isn't counted, whether the host or a guest holds the further holes. It would lie under the less positive charges for a Fermi level below 0.60 eV.", "N_O(+4) has a state in which atoms of the host have joined or left their sites, which isn't counted, whether the host or a guest holds the further holes. It would lie under the less positive charges for a Fermi level below 0.64 eV. The state that is given lies 0.99 eV above it.", "N_O(+5) has a state in which atoms of the host have joined or left their sites, which isn't counted, whether the host or a guest holds the further holes. It would lie under the less positive charges for a Fermi level below 0.58 eV. The state that is given lies 1.11 eV above it."]}, "run_times": ["search of many r²SCAN relaxations, four at a time, in the small cell, 13 runs (84 atoms): 519 to 1,691 s each on 16 vCPUs (AMD EPYC).", "r²SCAN relaxation, in the main cell, 60 runs: 38 to 353 s each on 8 vCPUs (AMD EPYC, Intel Xeon).", "HSE06 band edges, in the primitive cell (6 atoms): 9 s on 32 vCPUs (AMD EPYC).", "r²SCAN band edges, in the primitive cell, 2 runs (6 atoms): 5 to 11 s each on 32 vCPUs (AMD EPYC).", "HSE06 relaxation, in the main cell, 19 runs: 5 to 16 s each on one H100.", "r²SCAN relaxation, in the large cell, 6 runs: 5 to 11 s each on one H100.", "PBE0 relaxation, in the main cell, 6 runs: 5 to 8 s each on one H100.", "PBE0 band edges, in the primitive cell (6 atoms): 12 s on 32 vCPUs (AMD EPYC)."]}